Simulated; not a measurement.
{"formula": "EuIBr", "space_group": "Pnma", "property": "Mössbauer parameters", "of": {"nucleus": "151Eu"}, "method": {"name": "r²SCAN+rVV10", "program": "dft", "known_error": "In our tests its isomer shifts missed 26 measured ones by 1.3 mm/s on average, of a range of 14."}, "notes": ["The parameters are for atoms at rest. Velocities are for the γ ray of 21.54 keV. The coupling is eQVzz, for the ground level's tabulated quadrupole moment Q of +903 mb (Stone, IAEA, INDC(NDS)-0833, 2021).", "The isomer shift is against EuF₃, from the density at the nucleus by a straight line that is fitted to the measured shifts of 26 sites. It spreads the shifts of Eu(II) about half as widely again as they are measured. For Eu(III) it has held only in oxides and a fluoride. Beside Cl and Br, r²SCAN left that ion partly divalent, and its shift 4 mm/s too low. We haven't compared this nucleus's calculated couplings with measured ones.", "Spin–orbit coupling is left out, which can move the gradients at and beside Eu and I. In our tests it moved some heavy elements' by next to nothing, and Bi's in Bi₂Se₃ by over half.", "The gradients are those of the magnetic state, whose order, uneven filling of the orbitals or slight distortion can give a site a gradient or an asymmetry that the structure's symmetry forbids.", "Where the asymmetry is near 1, the signs and Vzz's axis say little.", "The line was fitted to shifts from −13.6 to +0.8 mm/s, so one outside that range may be further off.", "The remaining notes are on the crystal's structure and ground state.", "r²SCAN can make the volume of a compound of divalent Eu 5% too small.", "r²SCAN puts europium's filled 4f states too high, so the real gap may be much wider than r²SCAN's.", "With spin–orbit coupling a gap in r²SCAN+rVV10 is usually too narrow, so it needn't be nearer the real one than the gap without.", "r²SCAN+rVV10 can choose the wrong magnetic order, or give one to a crystal that really has none."], "values": {"sites": {"Eu": {"isomer_shift_mm_per_s": -14.6, "quadrupole_coupling_mm_per_s": 5.24, "Vzz_1e21_V_per_m2": 4.17, "asymmetry": 0.91, "Vzz_axis": "at 80° to its shortest bond (to Br)"}}}, "structure": {"cell": {"a": 8.339, "b": 4.743, "c": 9.686}, "sites": [["Eu", "4c", 0.2265, 0.25, 0.1291], ["I", "4c", 0.4734, 0.25, 0.8327], ["Br", "4c", 0.3554, 0.25, 0.4356]], "relaxed_in": "r²SCAN+rVV10", "starting_structure": "a measured one from the Crystallography Open Database"}, "ground_state": {"method": "r²SCAN+rVV10", "program": "dft", "energy_above_hull_meV_per_atom": 0, "magnetic_order": "ferromagnetic"}, "notes_on_the_results": {"notes": ["No hyperfine field is given, since in our tests at Eu and Gd its contact part was 3 to 8 times the whole measured field."]}, "run_times": {"this_property": ["r²SCAN+rVV10 single point with electric field gradients (12 atoms, 112 k-points, spin-polarised): 44 s on 16 vCPUs (AMD EPYC)."]}}